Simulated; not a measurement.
{"material": "amorphous Si₀.₉B₀.₁O₁.₉₅ on 3C-SiC", "family": "amorphous insulators on silicon, germanium and other cubic channels", "design": {"channel": "3C-SiC", "host": "Si", "guest": "B", "share": 0.1, "nitrogen": 0}, "what": "one periodic stack of amorphous Si₀.₉B₀.₁O₁.₉₅ and 3C-SiC(001), with two interfaces", "formula": "B4C60O88Si101", "method": "A stack is periodic, with two abrupt interfaces on 3C-SiC(001), and has no native oxide, interlayer, hydrogen or fixed charge. Both of the channel's faces end in Si. The insulator has just enough extra anions to take the electrons of the faces' cut bonds. The insulator was melted and quenched between the faces by the learned potential PET-MAD, with every mass set to 25 u, under restraints that keep the channel whole, its back bonds free of anions, the anions apart and the film unpolarised. Then r²SCAN relaxed it for up to about eight steps at one k-point, with the channel's inner planes held, and lined up the two sides by the potentials at their atoms. The insulator's edges are medians over 6 cells of the glass alone, which PET-MAD quenched and r²SCAN relaxed. They are from PBE0 with 1/ε∞ of exact exchange, in one snapshot of PET-MAD's zero-point and 300 K vibrations. The channel's edges are HSE06's at r²SCAN's lattice, with the valence edge raised as spin–orbit coupling raises r²SCAN's. The code is our DFT code, but for the channel's lattice and spin–orbit shift and the glass's ε∞, which are VASP's.", "check_against_measurements": {"summary": "This method failed its check, against internal photoemission from one group on 12 channels and photoemission from seven groups on silicon. Between channels, a change in the insulator's conduction edge over the channel's valence edge was 0.68 eV off (root mean square), where 0.5 was allowed and predicting no change gives 0.70. A change of insulator was 0.69 eV off for electrons, against 0.64, and 0.87 for holes, against 0.92. Without silica, both were about twice as far off as predicting no change. Against internal photoemission, the conduction edges of insulators other than silica lay 0.5 eV too low on silicon, on average, and 0.5 eV too high on germanium. Barriers for holes were 0.7 eV too high on average, and Al₂O₃'s and HfO₂'s on silicon 0.9 to 2.3 eV too high. Nine of the alloy channels weren't compared, SiGe among them. The channel's gap, which the barrier for electrons subtracts, is unchecked, as are the density, the permittivity and the bonds.", "properties": {}}, "caveats": ["The potential feels no long-range field, and it sets where the ions near the interface end up, and so the interface's dipole. Melting eight pairs again in r²SCAN moved their mean barriers by up to 0.7 eV, and the standard errors leave that out.", "A stack has a gap if r²SCAN gives it over 0.3 eV at its one k-point. The others are averaged in, and the mean is unsound if they are the majority.", "By our own rule, a cell is partly crystallised if its cations' strongest Bragg peak is over half a perfect crystal's. Glassy ones have 0.15 to 0.4 of it, and some lie between.", "The hybrid's gaps of these glasses can miss those of real films by about 2 eV either way. Silica's is 9.9 eV against a measured 8.9 (Afanas'ev and Stesmans, 2000)."], "against_photoemission": "This very pair wasn't compared. In the check's SiO₂ on 3C-SiC, the insulator's conduction edge over the channel's valence edge is within 0.1 eV of one group's measured value, and the barrier for holes is 1.09 eV above what follows from that group's gap of the insulator. This design may miss by another amount.", "this_stack": {"electron_barrier_ev": 4.009, "hole_barrier_ev": 3.79, "r2scan_gap_at_one_k_point_ev": 2.151}, "mean_of_all_stacks": {"electron_barrier_ev": 3.853, "hole_barrier_ev": 3.946, "percent_with_a_gap": 100.0}, "partly_crystallised": false, "strongest_bragg_peak_of_the_cations": 0.223, "mean_atom_of_the_channel_faces": {"bonds_to_insulator_anions": 2.0, "bonds_to_insulator_cations": 0.0, "bonds_along_the_face": 0.0, "share_with_under_four_bonds": 0.05}, "largest_force_left_ev_angstrom": 0.04, "quench_ps": 13.8, "structure_from_learned_potential": {"lattice_angstrom": [[8.708, 4.354, 0.0], [-4.354, 8.708, 0.0], [0.0, 0.0, 33.011]], "sites_fractional": [["Si", 0.9719, 0.9928, 0.3951], ["Si", 0.3359, 0.1167, 0.4036], ["Si", 0.1999, 0.4008, 0.3953], ["Si", 0.4947, 0.4987, 0.3941], ["Si", 0.4285, 0.7987, 0.3976], ["Si", 0.6973, 0.8999, 0.3887], ["Si", 0.6215, 0.2068, 0.3919], ["Si", 0.9065, 0.3027, 0.3935], ["Si", 0.7815, 0.5943, 0.3923], ["Si", 0.0625, 0.6948, 0.3985], ["C", 0.2553, 0.2466, 0.3657], ["C", 0.3499, 0.9513, 0.3691], ["C", 0.4499, 0.6508, 0.362], ["C", 0.5529, 0.3525, 0.3614], ["C", 0.6542, 0.054, 0.3592], ["C", 0.7447, 0.746, 0.3594], ["C", 0.8482, 0.4487, 0.3612], ["C", 0.9518, 0.1485, 0.3625], ["C", 0.0421, 0.8484, 0.364], ["C", 0.1454, 0.5549, 0.3652], ["Si", 0.1047, 0.1971, 0.3308], ["Si", 0.1992, 0.9004, 0.3326], ["Si", 0.2967, 0.603, 0.3306], ["Si", 0.4012, 0.2995, 0.33], ["Si", 0.4984, 0.0015, 0.33], ["Si", 0.5963, 0.698, 0.3279], ["Si", 0.7001, 0.4003, 0.3284], ["Si", 0.8033, 0.1015, 0.3279], ["Si", 0.8975, 0.7983, 0.3285], ["Si", 0.9993, 0.5009, 0.3296], ["C", 0.15, 0.05, 0.2968], ["C", 0.45, 0.15, 0.2968], ["C", 0.35, 0.45, 0.2968], ["C", 0.65, 0.55, 0.2968], ["C", 0.55, 0.85, 0.2968], ["C", 0.85, 0.95, 0.2968], ["C", 0.75, 0.25, 0.2968], ["C", 0.05, 0.35, 0.2968], ["C", 0.95, 0.65, 0.2968], ["C", 0.25, 0.75, 0.2968], ["Si", 0.0, 0.0, 0.2638], ["Si", 0.3, 0.1, 0.2638], ["Si", 0.2, 0.4, 0.2638], ["Si", 0.5, 0.5, 0.2638], ["Si", 0.4, 0.8, 0.2638], ["Si", 0.7, 0.9, 0.2638], ["Si", 0.6, 0.2, 0.2638], ["Si", 0.9, 0.3, 0.2638], ["Si", 0.8, 0.6, 0.2638], ["Si", 0.1, 0.7, 0.2638], ["C", 0.25, 0.25, 0.2308], ["C", 0.35, 0.95, 0.2308], ["C", 0.45, 0.65, 0.2308], ["C", 0.55, 0.35, 0.2308], ["C", 0.65, 0.05, 0.2308], ["C", 0.75, 0.75, 0.2308], ["C", 0.85, 0.45, 0.2308], ["C", 0.95, 0.15, 0.2308], ["C", 0.05, 0.85, 0.2308], ["C", 0.15, 0.55, 0.2308], ["Si", 0.1, 0.2, 0.1978], ["Si", 0.2, 0.9, 0.1978], ["Si", 0.3, 0.6, 0.1978], ["Si", 0.4, 0.3, 0.1978], ["Si", 0.5, 1.0, 0.1978], ["Si", 0.6, 0.7, 0.1978], ["Si", 0.7, 0.4, 0.1978], ["Si", 0.8, 0.1, 0.1978], ["Si", 0.9, 0.8, 0.1978], ["Si", 1.0, 0.5, 0.1978], ["C", 0.15, 0.05, 0.1649], ["C", 0.45, 0.15, 0.1649], ["C", 0.35, 0.45, 0.1649], ["C", 0.65, 0.55, 0.1649], ["C", 0.55, 0.85, 0.1649], ["C", 0.85, 0.95, 0.1649], ["C", 0.75, 0.25, 0.1649], ["C", 0.05, 0.35, 0.1649], ["C", 0.95, 0.65, 0.1649], ["C", 0.25, 0.75, 0.1649], ["Si", 0.0, 0.0, 0.1319], ["Si", 0.3, 0.1, 0.1319], ["Si", 0.2, 0.4, 0.1319], ["Si", 0.5, 0.5, 0.1319], ["Si", 0.4, 0.8, 0.1319], ["Si", 0.7, 0.9, 0.1319], ["Si", 0.6, 0.2, 0.1319], ["Si", 0.9, 0.3, 0.1319], ["Si", 0.8, 0.6, 0.1319], ["Si", 0.1, 0.7, 0.1319], ["C", 0.25, 0.25, 0.0989], ["C", 0.35, 0.95, 0.0989], ["C", 0.45, 0.65, 0.0989], ["C", 0.55, 0.35, 0.0989], ["C", 0.65, 0.05, 0.0989], ["C", 0.75, 0.75, 0.0989], ["C", 0.85, 0.45, 0.0989], ["C", 0.95, 0.15, 0.0989], ["C", 0.05, 0.85, 0.0989], ["C", 0.15, 0.55, 0.0989], ["Si", 0.1017, 0.2061, 0.0656], ["Si", 0.1982, 0.9087, 0.0667], ["Si", 0.3013, 0.5984, 0.0656], ["Si", 0.3976, 0.3007, 0.0644], ["Si", 0.4984, 0.0038, 0.0673], ["Si", 0.602, 0.693, 0.0646], ["Si", 0.6998, 0.4015, 0.0645], ["Si", 0.8007, 0.0993, 0.0672], ["Si", 0.8975, 0.7997, 0.0656], ["Si", 0.9949, 0.5064, 0.0663], ["C", 0.1546, 0.0586, 0.0305], ["C", 0.4483, 0.1472, 0.0317], ["C", 0.348, 0.4504, 0.0281], ["C", 0.6495, 0.5483, 0.0282], ["C", 0.55, 0.8506, 0.0347], ["C", 0.8492, 0.9516, 0.0341], ["C", 0.75, 0.2445, 0.0351], ["C", 0.0463, 0.3583, 0.0357], ["C", 0.9454, 0.6547, 0.0312], ["C", 0.2468, 0.7539, 0.0342], ["Si", 0.9967, 0.006, 0.0017], ["Si", 0.3098, 0.0938, 0.9947], ["Si", 0.1755, 0.4365, 0.0005], ["Si", 0.5099, 0.4759, 0.9942], ["Si", 0.3918, 0.8246, 0.009], ["Si", 0.6988, 0.9041, 0.0018], ["Si", 0.6068, 0.1899, 0.0021], ["Si", 0.9003, 0.2956, 0.0031], ["Si", 0.8093, 0.6043, 0.9898], ["Si", 0.0918, 0.7195, 0.001], ["O", 0.3919, 0.7423, 0.7251], ["O", 0.0489, 0.8642, 0.9775], ["O", 0.2829, 0.8972, 0.4925], ["O", 0.1305, 0.7527, 0.4391], ["O", 0.3127, 0.0475, 0.7922], ["O", 0.1326, 0.1026, 0.7454], ["Si", 0.401, 0.8544, 0.6893], ["Si", 0.0558, 0.337, 0.5631], ["O", 0.4987, 0.308, 0.81], ["O", 0.3262, 0.8844, 0.8586], ["O", 0.3497, 0.16, 0.8627], ["O", 0.7621, 0.2546, 0.4166], ["O", 0.8819, 0.6246, 0.9431], ["O", 0.6245, 0.2062, 0.6566], ["Si", 0.6113, 0.3451, 0.6859], ["O", 0.6597, 0.3158, 0.5142], ["Si", 0.7233, 0.8173, 0.8347], ["Si", 0.0273, 0.6885, 0.7276], ["O", 0.4484, 0.5044, 0.5377], ["O", 0.0396, 0.0273, 0.4381], ["O", 0.841, 0.4278, 0.9803], ["O", 0.9696, 0.447, 0.5902], ["O", 0.9161, 0.9849, 0.5987], ["Si", 0.201, 0.2717, 0.9253], ["O", 0.1303, 0.34, 0.9639], ["O", 0.8717, 0.7363, 0.8404], ["O", 0.2465, 0.6309, 0.5018], ["Si", 0.9479, 0.4099, 0.8441], ["B", 0.8852, 0.7923, 0.5288], ["O", 0.4702, 0.3921, 0.6607], ["O", 0.4672, 0.6536, 0.8735], ["O", 0.7439, 0.4433, 0.679], ["O", 0.1533, 0.5865, 0.9778], ["Si", 0.501, 0.2682, 0.6271], ["O", 0.0729, 0.8462, 0.72], ["O", 0.8263, 0.6325, 0.6204], ["Si", 0.6831, 0.8601, 0.6616], ["O", 0.4971, 0.3849, 0.8865], ["O", 0.5695, 0.8618, 0.4169], ["Si", 0.4887, 0.2555, 0.8562], ["O", 0.326, 0.7007, 0.8028], ["O", 0.0916, 0.0795, 0.5087], ["O", 0.864, 0.0482, 0.8856], ["O", 0.9508, 0.855, 0.4972], ["O", 0.1297, 0.2059, 0.5847], ["O", 0.8432, 0.9009, 0.6697], ["O", 0.0509, 0.3512, 0.4176], ["O", 0.8495, 0.4778, 0.81], ["Si", 0.2379, 0.8015, 0.6101], ["O", 0.3492, 0.4476, 0.4174], ["O", 0.5594, 0.3247, 0.9762], ["O", 0.5637, 0.3359, 0.5873], ["O", 0.3115, 0.1762, 0.9512], ["Si", 0.3328, 0.7191, 0.8514], ["O", 0.108, 0.0338, 0.8424], ["B", 0.8326, 0.552, 0.9114], ["O", 0.4805, 0.5591, 0.9512], ["Si", 0.9772, 0.9311, 0.6413], ["Si", 0.9978, 0.1239, 0.8675], ["O", 0.3801, 0.7246, 0.4388], ["O", 0.3508, 0.7892, 0.6462], ["O", 0.9429, 0.1483, 0.9796], ["Si", 0.533, 0.538, 0.9031], ["O", 0.7687, 0.8507, 0.5446], ["O", 0.934, 0.246, 0.8399], ["O", 0.0829, 0.8047, 0.6299], ["Si", 0.7163, 0.031, 0.8635], ["O", 0.6546, 0.8774, 0.8767], ["O", 0.164, 0.6083, 0.7425], ["O", 0.1093, 0.4475, 0.8376], ["O", 0.68, 0.7013, 0.6776], ["O", 0.7291, 0.7625, 0.9796], ["O", 0.9512, 0.6163, 0.6895], ["O", 0.3304, 0.1292, 0.5333], ["O", 0.4916, 0.1596, 0.4186], ["O", 0.7178, 0.5283, 0.5557], ["O", 0.8275, 0.1031, 0.488], ["O", 0.2753, 0.1215, 0.4497], ["Si", 0.7621, 0.965, 0.5803], ["O", 0.239, 0.4045, 0.8977], ["Si", 0.2887, 0.5573, 0.5436], ["O", 0.3785, 0.168, 0.6135], ["O", 0.6957, 0.5573, 0.901], ["Si", 0.7847, 0.2086, 0.5245], ["Si", 0.3213, 0.639, 0.7572], ["O", 0.6189, 0.1605, 0.868], ["Si", 0.592, 0.4238, 0.5474], ["O", 0.4074, 0.4989, 0.7587], ["B", 0.1839, 0.4955, 0.8702], ["Si", 0.8305, 0.6389, 0.8013], ["Si", 0.1378, 0.9942, 0.7086], ["Si", 0.9667, 0.0142, 0.4827], ["O", 0.0862, 0.1789, 0.905], ["O", 0.7425, 0.9752, 0.8167], ["O", 0.6402, 0.5476, 0.4172], ["Si", 0.8033, 0.5941, 0.6677], ["O", 0.9293, 0.2876, 0.5338], ["O", 0.1863, 0.4255, 0.546], ["O", 0.9105, 0.6855, 0.7619], ["O", 0.583, 0.3186, 0.7333], ["O", 0.9165, 0.4675, 0.889], ["O", 0.2654, 0.6701, 0.58], ["O", 0.3237, 0.2484, 0.7513], ["B", 0.257, 0.1334, 0.7632], ["Si", 0.2504, 0.0598, 0.4951], ["O", 0.2093, 0.6332, 0.8726], ["O", 0.6498, 0.0465, 0.9778], ["Si", 0.2745, 0.0288, 0.8395], ["O", 0.3006, 0.9813, 0.6996], ["O", 0.5528, 0.9215, 0.6858], ["Si", 0.8623, 0.5675, 0.5772], ["O", 0.7248, 0.113, 0.5611], ["O", 0.9364, 0.6732, 0.5451], ["O", 0.6701, 0.7011, 0.8018], ["O", 0.2497, 0.9499, 0.5871], ["O", 0.9164, 0.6395, 0.418], ["Si", 0.2697, 0.1139, 0.5799], ["O", 0.8279, 0.9397, 0.4155], ["Si", 0.2575, 0.7529, 0.4704], ["O", 0.6575, 0.9063, 0.6143], ["O", 0.0631, 0.0444, 0.6671], ["O", 0.3539, 0.9391, 0.9763], ["Si", 0.4539, 0.3425, 0.7638]]}, "structure_after_r2scan": {"lattice_angstrom": [[8.708, 4.354, 0.0], [-4.354, 8.708, 0.0], [0.0, 0.0, 33.011]], "sites_fractional": [["Si", 0.9741, 0.9911, 0.3956], ["Si", 0.3376, 0.1127, 0.4037], ["Si", 0.2007, 0.3995, 0.3952], ["Si", 0.4956, 0.4986, 0.3939], ["Si", 0.4301, 0.7978, 0.397], ["Si", 0.6987, 0.9004, 0.3889], ["Si", 0.6219, 0.2064, 0.3919], ["Si", 0.9067, 0.3019, 0.3936], ["Si", 0.782, 0.5943, 0.3921], ["Si", 0.0646, 0.6911, 0.3989], ["C", 0.2559, 0.2446, 0.366], ["C", 0.3509, 0.9501, 0.369], ["C", 0.4507, 0.6502, 0.3617], ["C", 0.5535, 0.352, 0.3615], ["C", 0.6549, 0.0539, 0.3593], ["C", 0.7453, 0.7464, 0.3595], ["C", 0.8485, 0.448, 0.3613], ["C", 0.9529, 0.1471, 0.363], ["C", 0.0442, 0.8466, 0.3648], ["C", 0.146, 0.5532, 0.365], ["Si", 0.1049, 0.1967, 0.3311], ["Si", 0.1997, 0.8998, 0.3328], ["Si", 0.2972, 0.6025, 0.3306], ["Si", 0.4015, 0.2989, 0.3303], ["Si", 0.4993, 0.0014, 0.3302], ["Si", 0.5972, 0.6982, 0.328], ["Si", 0.7004, 0.4002, 0.3286], ["Si", 0.8038, 0.1011, 0.3282], ["Si", 0.8985, 0.7981, 0.329], ["Si", 0.9994, 0.5006, 0.3298], ["C", 0.15, 0.05, 0.2968], ["C", 0.45, 0.15, 0.2968], ["C", 0.35, 0.45, 0.2968], ["C", 0.65, 0.55, 0.2968], ["C", 0.55, 0.85, 0.2968], ["C", 0.85, 0.95, 0.2968], ["C", 0.75, 0.25, 0.2968], ["C", 0.05, 0.35, 0.2968], ["C", 0.95, 0.65, 0.2968], ["C", 0.25, 0.75, 0.2968], ["Si", 0.0, 0.0, 0.2638], ["Si", 0.3, 0.1, 0.2638], ["Si", 0.2, 0.4, 0.2638], ["Si", 0.5, 0.5, 0.2638], ["Si", 0.4, 0.8, 0.2638], ["Si", 0.7, 0.9, 0.2638], ["Si", 0.6, 0.2, 0.2638], ["Si", 0.9, 0.3, 0.2638], ["Si", 0.8, 0.6, 0.2638], ["Si", 0.1, 0.7, 0.2638], ["C", 0.25, 0.25, 0.2308], ["C", 0.35, 0.95, 0.2308], ["C", 0.45, 0.65, 0.2308], ["C", 0.55, 0.35, 0.2308], ["C", 0.65, 0.05, 0.2308], ["C", 0.75, 0.75, 0.2308], ["C", 0.85, 0.45, 0.2308], ["C", 0.95, 0.15, 0.2308], ["C", 0.05, 0.85, 0.2308], ["C", 0.15, 0.55, 0.2308], ["Si", 0.1, 0.2, 0.1978], ["Si", 0.2, 0.9, 0.1978], ["Si", 0.3, 0.6, 0.1978], ["Si", 0.4, 0.3, 0.1978], ["Si", 0.5, 1.0, 0.1978], ["Si", 0.6, 0.7, 0.1978], ["Si", 0.7, 0.4, 0.1978], ["Si", 0.8, 0.1, 0.1978], ["Si", 0.9, 0.8, 0.1978], ["Si", 1.0, 0.5, 0.1978], ["C", 0.15, 0.05, 0.1649], ["C", 0.45, 0.15, 0.1649], ["C", 0.35, 0.45, 0.1649], ["C", 0.65, 0.55, 0.1649], ["C", 0.55, 0.85, 0.1649], ["C", 0.85, 0.95, 0.1649], ["C", 0.75, 0.25, 0.1649], ["C", 0.05, 0.35, 0.1649], ["C", 0.95, 0.65, 0.1649], ["C", 0.25, 0.75, 0.1649], ["Si", 0.0, 0.0, 0.1319], ["Si", 0.3, 0.1, 0.1319], ["Si", 0.2, 0.4, 0.1319], ["Si", 0.5, 0.5, 0.1319], ["Si", 0.4, 0.8, 0.1319], ["Si", 0.7, 0.9, 0.1319], ["Si", 0.6, 0.2, 0.1319], ["Si", 0.9, 0.3, 0.1319], ["Si", 0.8, 0.6, 0.1319], ["Si", 0.1, 0.7, 0.1319], ["C", 0.25, 0.25, 0.0989], ["C", 0.35, 0.95, 0.0989], ["C", 0.45, 0.65, 0.0989], ["C", 0.55, 0.35, 0.0989], ["C", 0.65, 0.05, 0.0989], ["C", 0.75, 0.75, 0.0989], ["C", 0.85, 0.45, 0.0989], ["C", 0.95, 0.15, 0.0989], ["C", 0.05, 0.85, 0.0989], ["C", 0.15, 0.55, 0.0989], ["Si", 0.1018, 0.2057, 0.0657], ["Si", 0.199, 0.9083, 0.0667], ["Si", 0.3014, 0.5979, 0.0655], ["Si", 0.3984, 0.3003, 0.0646], ["Si", 0.4986, 0.0026, 0.0675], ["Si", 0.602, 0.6926, 0.0646], ["Si", 0.7, 0.4009, 0.0646], ["Si", 0.801, 0.0987, 0.0673], ["Si", 0.8978, 0.7992, 0.0656], ["Si", 0.9957, 0.5053, 0.0662], ["C", 0.1551, 0.0583, 0.031], ["C", 0.4499, 0.1462, 0.0328], ["C", 0.3486, 0.4496, 0.0281], ["C", 0.6502, 0.5483, 0.0285], ["C", 0.5507, 0.8498, 0.0349], ["C", 0.8501, 0.9513, 0.0344], ["C", 0.7507, 0.2437, 0.0355], ["C", 0.0473, 0.3571, 0.0354], ["C", 0.9468, 0.6539, 0.0318], ["C", 0.248, 0.7535, 0.0347], ["Si", 0.9976, 0.0055, 0.0022], ["Si", 0.3123, 0.092, 0.9966], ["Si", 0.1768, 0.435, 0.0003], ["Si", 0.5116, 0.4742, 0.9949], ["Si", 0.3929, 0.8231, 0.009], ["Si", 0.7, 0.903, 0.0024], ["Si", 0.6074, 0.188, 0.003], ["Si", 0.8999, 0.2945, 0.0035], ["Si", 0.8113, 0.6042, 0.9909], ["Si", 0.0925, 0.719, 0.0017], ["O", 0.4154, 0.7133, 0.7255], ["O", 0.0493, 0.8634, 0.9784], ["O", 0.2865, 0.8821, 0.4941], ["O", 0.1342, 0.7315, 0.4414], ["O", 0.3296, 0.0266, 0.7951], ["O", 0.1506, 0.083, 0.7487], ["Si", 0.4201, 0.8323, 0.6915], ["Si", 0.0751, 0.3244, 0.5647], ["O", 0.5201, 0.2833, 0.8125], ["O", 0.3431, 0.8652, 0.8608], ["O", 0.3686, 0.1391, 0.8654], ["O", 0.7626, 0.2537, 0.4167], ["O", 0.8867, 0.6217, 0.9441], ["O", 0.6413, 0.1882, 0.6583], ["Si", 0.6277, 0.3258, 0.6879], ["O", 0.6769, 0.304, 0.5175], ["Si", 0.7378, 0.8018, 0.8371], ["Si", 0.0447, 0.6661, 0.7318], ["O", 0.4676, 0.4934, 0.5405], ["O", 0.0454, 0.0155, 0.4389], ["O", 0.8396, 0.427, 0.9811], ["O", 0.9915, 0.4346, 0.5922], ["O", 0.9363, 0.9671, 0.6024], ["Si", 0.2073, 0.2653, 0.9269], ["O", 0.1308, 0.3454, 0.9621], ["O", 0.8816, 0.7153, 0.845], ["O", 0.2683, 0.6165, 0.5025], ["Si", 0.9548, 0.3927, 0.848], ["B", 0.8997, 0.7804, 0.5311], ["O", 0.4844, 0.3711, 0.6637], ["O", 0.4841, 0.633, 0.8723], ["O", 0.7581, 0.4263, 0.6804], ["O", 0.1554, 0.5866, 0.9787], ["Si", 0.5155, 0.2499, 0.6294], ["O", 0.0854, 0.8256, 0.7252], ["O", 0.851, 0.6188, 0.6236], ["Si", 0.7003, 0.8442, 0.6642], ["O", 0.5072, 0.3672, 0.8888], ["O", 0.5701, 0.862, 0.4165], ["Si", 0.506, 0.2358, 0.8593], ["O", 0.3414, 0.6867, 0.803], ["O", 0.1021, 0.0673, 0.51], ["O", 0.8806, 0.0264, 0.8895], ["O", 0.9614, 0.8433, 0.4988], ["O", 0.1475, 0.1927, 0.5864], ["O", 0.8609, 0.8811, 0.6731], ["O", 0.0518, 0.35, 0.4175], ["O", 0.8473, 0.4564, 0.8155], ["Si", 0.255, 0.785, 0.6122], ["O", 0.3499, 0.4473, 0.417], ["O", 0.5612, 0.3229, 0.9774], ["O", 0.5758, 0.3211, 0.5899], ["O", 0.3188, 0.1815, 0.9547], ["Si", 0.349, 0.7015, 0.8517], ["O", 0.1246, 0.0168, 0.8458], ["B", 0.8434, 0.5382, 0.9141], ["O", 0.4863, 0.5525, 0.9508], ["Si", 0.9958, 0.9106, 0.6448], ["Si", 0.0136, 0.1041, 0.8715], ["O", 0.3845, 0.7217, 0.4382], ["O", 0.3716, 0.7742, 0.6474], ["O", 0.9445, 0.1481, 0.9802], ["Si", 0.5445, 0.5217, 0.9042], ["O", 0.7856, 0.8393, 0.5481], ["O", 0.9493, 0.2281, 0.8447], ["O", 0.1024, 0.7848, 0.6336], ["Si", 0.7328, 0.0133, 0.8672], ["O", 0.6666, 0.8606, 0.879], ["O", 0.185, 0.5856, 0.743], ["O", 0.1106, 0.4416, 0.8376], ["O", 0.6942, 0.6838, 0.6788], ["O", 0.7321, 0.7618, 0.98], ["O", 0.9624, 0.5983, 0.6943], ["O", 0.3434, 0.1105, 0.5345], ["O", 0.4918, 0.1604, 0.4185], ["O", 0.7356, 0.5134, 0.5605], ["O", 0.8394, 0.0924, 0.4904], ["O", 0.2819, 0.1077, 0.4507], ["Si", 0.7823, 0.9533, 0.5837], ["O", 0.2466, 0.3852, 0.8951], ["Si", 0.3069, 0.5443, 0.5448], ["O", 0.3951, 0.148, 0.6152], ["O", 0.7075, 0.5357, 0.9026], ["Si", 0.8027, 0.1974, 0.5272], ["Si", 0.3411, 0.6163, 0.7585], ["O", 0.638, 0.1446, 0.8724], ["Si", 0.6093, 0.4109, 0.5508], ["O", 0.4253, 0.4758, 0.7631], ["B", 0.1925, 0.4821, 0.8694], ["Si", 0.8424, 0.6182, 0.8056], ["Si", 0.154, 0.971, 0.7128], ["Si", 0.9774, 0.0022, 0.4839], ["O", 0.1016, 0.1568, 0.9093], ["O", 0.7621, 0.9601, 0.8202], ["O", 0.6408, 0.5475, 0.4169], ["Si", 0.819, 0.5773, 0.6702], ["O", 0.9474, 0.2773, 0.5355], ["O", 0.2054, 0.4116, 0.5469], ["O", 0.9369, 0.6572, 0.7684], ["O", 0.6029, 0.2988, 0.7356], ["O", 0.9305, 0.4508, 0.8933], ["O", 0.2808, 0.6552, 0.5815], ["O", 0.3459, 0.2246, 0.7534], ["B", 0.2763, 0.112, 0.7659], ["Si", 0.2602, 0.0456, 0.496], ["O", 0.2245, 0.6177, 0.8728], ["O", 0.6504, 0.0452, 0.9786], ["Si", 0.2911, 0.01, 0.8424], ["O", 0.3165, 0.9535, 0.7044], ["O", 0.5705, 0.9038, 0.6891], ["Si", 0.8825, 0.5544, 0.5799], ["O", 0.7488, 0.1029, 0.565], ["O", 0.9519, 0.6613, 0.5473], ["O", 0.6864, 0.6891, 0.803], ["O", 0.2611, 0.9339, 0.5894], ["O", 0.9163, 0.6393, 0.4178], ["Si", 0.2849, 0.0968, 0.5814], ["O", 0.8286, 0.9413, 0.4157], ["Si", 0.2651, 0.7389, 0.4709], ["O", 0.6763, 0.8959, 0.6175], ["O", 0.0815, 0.0222, 0.6712], ["O", 0.3534, 0.939, 0.9772], ["Si", 0.4745, 0.3195, 0.7666]]}, "definitions": "The barrier for holes is the channel's valence edge less the insulator's, and that for electrons is the insulator's conduction edge less the channel's. By our own rule, the glass's valence edge passes over one filled level for every 20 anions, which in oxides usually puts it 0.2 to 0.7 eV under the highest, and with nitrogen can put it further. Its conduction edge passes over up to as many empty levels that are spread over fewer than ten atoms.", "run_times": ["r²SCAN and HSE06 on the channel's crystal in our DFT code (8 atoms): 9 s on 16 vCPUs (AMD EPYC).", "melt, quench and vibrations of the glass with PET-MAD, 6 runs (118 atoms): 2,269 to 2,342 s each on 4 vCPUs (AMD EPYC).", "r²SCAN relaxation of the glass in our DFT code, 6 runs (118 atoms): 123 to 298 s each on 16 vCPUs (AMD EPYC).", "levels of the glass in our DFT code, once with HSE06 and twice with dielectric-dependent PBE0, 6 runs (118 atoms): 240 to 403 s each on 16 vCPUs (AMD EPYC, Intel Xeon).", "melt and quench of the insulator on the channel with PET-MAD, 10 runs (253 atoms): 647 to 1,498 s each on 16 vCPUs (AMD EPYC, Intel Xeon).", "r²SCAN relaxation of the stack in our DFT code, 10 runs (253 atoms): 77 to 260 s each on 16 vCPUs (AMD EPYC, Intel Xeon)."]}